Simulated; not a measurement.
{"formula": "NaMgH3", "space_group": "Pnma", "property": "orbital make-up of the electronic states", "method": {"name": "r²SCAN, with Löwdin's projections of the states", "program": "our DFT code", "known_error": "In our tests on 61 crystals, our DFT code and VASP agreed within 0.05 eV on a centre and 1 point on a share nine times in ten, but another choice of orbitals often changes a share by 10 to 60% of itself, and typically moves a centre by 0.1 eV, or by 0.3 for an early metal's d and 0.7 for a metal's p."}, "notes": ["Our DFT code projects the states on free atoms' orbitals, made orthogonal by Löwdin's method, and our own script averages over energy, so counts and shares are approximate.", "A shell's centre is the mean energy of the middle 80% of its filled states, over all its element's atoms, and its marks are the means around their 10% and 90% points. Its count includes its share of the bonds, so a formally empty shell has one too.", "Energies are from the valence-band top, and states are counted down to −12 eV. A shell may have gaps between its marks, so its centre is a mean and needn't be a level. Weight in a distant band can pull a mark far out, and the centre too.", "The shares of the highest filled and the lowest empty state are means over any states that are degenerate with them. Those within 0.3 eV can differ, since a flatter band nearby can outweigh that state.", "The remaining notes are on the crystal's structure and ground state.", "The gap in r²SCAN is typically 20 to 30% too narrow, by our tests."], "caution": "Some of these results are doubtful; see the notes after them.", "values": {"filled_shells": {"H 1s": {"electrons_per_atom": 1.7, "centre_eV": -1.99, "lower_mark_eV": -4.3, "upper_mark_eV": -0.5}}, "shares_within_0.3_eV_of_the_valence_band_top_percent": {"H 1s": 96, "the rest": 4}, "shares_within_0.3_eV_of_the_conduction_band_bottom_percent": {"H 1s": 4, "the rest": 96}, "shares_of_the_highest_filled_state_percent": {"H 1s": 98, "the rest": 2}, "shares_of_the_lowest_empty_state_percent": {"the rest": 100}}, "structure": {"cell": {"a": 5.415, "b": 7.604, "c": 5.333}, "sites": [["Na", "4c", 0.0317, 0.25, 0.5061], ["Mg", "4a", 0, 0, 0], ["H", "4c", -0.0245, 0.25, 0.08], ["H", "8d", 0.2075, 0.5418, 0.2938]], "relaxed_in": "r²SCAN", "starting_structure": "a measured one from the Crystallography Open Database"}, "ground_state": {"method": "r²SCAN", "program": "our DFT code", "energy_above_hull_meV_per_atom": 0, "magnetic_order": "none"}, "notes_on_the_results": {"notes": ["The rest of the states lies in shells that aren't named, such as most elements' outer s, or in no orbital, as between the atoms. At the conduction-band bottom it is so large that the named shells are a poor description. Most metals' empty p shells aren't projected on, so their neighbours' counts and shares take in part of that weight."]}, "run_times": {"this_property": ["Our DFT code, r²SCAN single point with density of states (20 atoms, 100 k-points, 880-point k-mesh for the density of states): 9 s on 16 vCPUs (AMD EPYC)."]}}